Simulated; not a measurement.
{"formula": "Sc3MgAu4", "space_group": "R-3m", "property": "plasma frequency and Fermi velocity", "method": {"name": "r²SCAN", "program": "The DFT code and BoltzTraP2 26.3.1", "known_error": "In our tests on 28 metals, its plasma frequencies missed the measured ones by 13% in the median and were mostly too high, most of all in the magnets Fe and FeSn, at 1.7 and 2.6 times the measured."}, "notes": ["BoltzTraP2 interpolated the bands from 1030 irreducible k-points. The sums over the Fermi surface are at 300 K, without spin–orbit coupling. The plasma frequency is Drude's, unscreened. All electrons are taken to have one mean free path λ, which isn't calculated. Correlations that make electrons heavier are left out."], "values": {"plasma_frequency_eV": 4.64, "rms_fermi_velocity_1e5_m_per_s": 5.92, "resistivity_times_mean_free_path_1e-16_ohm_m2": 14.4, "lowest_plasma_frequency_eV": 4.12, "highest_plasma_frequency_eV": 4.88, "resistivity_times_mean_free_path_along_best_axis_1e-16_ohm_m2": 12.9, "resistivity_times_mean_free_path_along_worst_axis_1e-16_ohm_m2": 18.6}, "structure": {"cell": {"a": 4.746, "c": 23.336}, "sites": [["Sc", "3a", 0, 0, 0], ["Sc", "6c", 0, 0, 0.2464], ["Mg", "3b", 0, 0, 0.5], ["Au", "6c", 0, 0, 0.1223], ["Au", "6c", 0, 0, 0.3704]], "relaxed_in": "r²SCAN", "starting_structure": "a calculated one from the Alexandria database"}, "ground_state": {"method": "r²SCAN", "program": "dft", "energy_above_hull_meV_per_atom": 0, "magnetic_order": "none"}, "notes_on_the_results": {"notes": ["The plasma frequency is 4.88 eV in the ab plane and 4.12 along c, with a root mean square of 4.64. On their own k-mesh, these sums have 0.45 states per eV and atom at the Fermi level.", "The resistivity times λ is 12.9 × 10⁻¹⁶ Ω m² in the ab plane and 18.6 along c, with a harmonic mean of 14.4."]}, "run_times": {"this_property": ["r²SCAN single point with band energies, 2 runs (8 atoms, 338 k-points): 16 s (bands at 58 k-points) and 23 s (bands at 144 k-points) on 4 vCPUs (AMD EPYC).", "r²SCAN single point with band energies, 5 runs (8 atoms, 338 k-points): from 12 s (bands at 320 k-points) to 21 s (bands at 1,030 k-points) on 16 vCPUs (AMD EPYC), summing to 81 s.", "BoltzTraP2, band interpolation and Boltzmann transport, 4 runs (8 atoms, 5 bands): from 8 s (58 irreducible k-points) to 15 s (1,030 irreducible k-points) on 4 vCPUs (AMD EPYC), summing to 42 s.", "Together these used 27 vCPU-minutes."]}}